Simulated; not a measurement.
{"formula": "UO2", "space_group": "Fm-3m", "property": "the elastic constants, and the bulk, shear and Young's moduli", "method": {"name": "small strains, starting from the crystal as relaxed in r²SCAN", "program": "our DFT code", "run_in": "r²SCAN", "as_run": ["Our DFT code strained the relaxed crystal, in r²SCAN."], "in_general": "The cell is strained slightly along each independent direction, its atoms are relaxed, and the elastic constants are read from the stresses, in the ground state's own method and magnetic order. The moduli are Hill's means for a dense polycrystal at 0 K. They say how a perfect crystal gives at first, and nothing of when it yields or breaks. Our DFT code, VASP or ABINIT gives the forces and stresses, and our own scripts fit the constants to them. Outside our DFT code they also relax the atoms, and they correct VASP's stress for its cutoff.", "caveats": ["A shear can turn the partly filled f orbitals, and so soften the crystal far more here than it really does, or even make it seem unstable."]}, "notes": ["Our DFT code strained the relaxed crystal, in r²SCAN.", "A shear can turn the partly filled f orbitals, and so soften the crystal far more here than it really does, or even make it seem unstable."], "structure": {"cell": {"a": 5.469}, "sites": [["U", "4a", 0, 0, 0], ["O", "8c", 0.25, 0.25, 0.25]], "relaxed_in": "r²SCAN", "starting_structure": "a measured one from the Crystallography Open Database"}, "values": {"bulk_modulus_in_GPa": 200, "shear_modulus_in_GPa": 87, "Young's_modulus_in_GPa": 227}, "notes_on_the_results": {"notes": ["Elastic constants in GPa (atoms relaxed under strains of about 1%, averaged over magnetic domains): C₁₁ = 371, C₁₂ = 114, C₄₄ = 66.2.", "A polycrystal, by Hill's mean: bulk modulus 200 GPa, shear modulus 86.6 GPa, Young's modulus 227 GPa, Poisson's ratio 0.31."]}, "run_times": {"this_calculation": ["Our DFT code, r²SCAN relaxation in a fixed cell for the elastic constants, 9 runs (6 atoms, 3,240 k-points, spin-polarised): from 94 s (1 step) to 5.7 min (3 steps) on 16 vCPUs, summing to 26 min."]}}